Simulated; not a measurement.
{"formula": "Sr2Nb5O9", "space_group": "P4/mmm", "property": "lattice thermal conductivity", "of": {"temperature_K": 300}, "method": {"name": "harmonic phonons by finite displacements in r²SCAN", "program": "Our DFT code for the forces and phonopy 4.13 for the interpolation, with our own scripts for the force constants and sums", "known_error": "In our tests of r²SCAN, 11 of 136 crystals with a measured structure had an imaginary mode, and in 7 crystals whose lowest mode was at 20i to 73i cm⁻¹, VASP's lay within 9 cm⁻¹ of it."}, "notes": ["The electrons are smeared by 0.15 eV, which weakens any anomaly that comes from the Fermi surface.", "In a metal an imaginary mode can depend on the functional: in our test on a compound without moments, one of about 70i cm⁻¹ in r²SCAN was a real 75 in PBEsol.", "The k-points can move a metal's low modes far: in our tests a denser mesh raised one by half in one metal, and made a large imaginary one real in another."], "caution": "Some of these results are doubtful; see the notes after them.", "values": {"conductivity_W_per_m_K": null}, "structure": {"cell": {"a": 4.15, "c": 12.037}, "sites": [["Sr", "2g", 0, 0, 0.1696], ["Nb", "1c", 0.5, 0.5, 0], ["Nb", "2e", 0, 0.5, 0.5], ["Nb", "2h", 0.5, 0.5, 0.3353], ["O", "1b", 0, 0, 0.5], ["O", "2f", 0, 0.5, 0], ["O", "2h", 0.5, 0.5, 0.1612], ["O", "4i", 0, 0.5, 0.3226]], "relaxed_in": "r²SCAN", "starting_structure": "a measured one from the Crystallography Open Database"}, "ground_state": {"method": "r²SCAN", "program": "our DFT code", "energy_above_hull_meV_per_atom": 17, "magnetic_order": "none"}, "notes_on_the_results": {"notes": ["No conductivity was calculated, since the Boltzmann equation needs every phonon to be real.", "There are imaginary modes at 2 of the 6 wavevectors that were calculated. The lowest calculated mode is 32i cm⁻¹ at M. It has 100% of its kinetic energy on O, and moves the atoms mostly perpendicular to c. O moves furthest. So the crystal, as calculated, would distort at 0 K, unless zero-point motion prevents it. Heat can make such a structure stable, which harmonic phonons can't show."]}, "run_times": {"this_property": ["Our DFT code, r²SCAN single point, 2 runs (16 atoms): 24 s (256 k-points) and 25 s (400 k-points) on 4 vCPUs (Intel Xeon).", "Our DFT code, r²SCAN single point, 69 runs: from 13 s (16 atoms, 256 k-points) to 2.2 min (32 atoms, 200 k-points) on 16 vCPUs, summing to 61 min.", "phonopy, phonon spectrum and thermal properties from given force constants (16 atoms): 1 s on 4 vCPUs (AMD EPYC).", "phonopy, phonon density of states from given force constants (16 atoms): 1 s on 4 vCPUs (AMD EPYC).", "Together these used 16 vCPU-hours."]}}